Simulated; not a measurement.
{"formula": "Sr2Sb2O7", "space_group": "Imma", "property": "barrier to an ion's migration", "of": {"ion": "Sr", "charge": 2, "mechanism": "interstitial", "path": "the easiest"}, "method": {"name": "HSE06 in a supercell, on paths from nudged elastic bands in the learned potential PET-MAD", "program": "The DFT code, with UPET 0.3.1 and ASE 3.30 for the paths", "known_error": "In our tests on 21 barriers of charged defects in insulators, nearly all of them vacancies, HSE06 missed the measured one by 0.16 eV on average and was too low in 17, where r²SCAN missed by 0.13 eV."}, "notes": ["The barrier is the least energy, above the lowest form of one isolated interstitial, at which the hops that were found join into an endless path. The energy to make the interstitial, its binding to other defects, and zero-point motion are left out.", "The potential's own figures and the hops' lengths come from structures that the learned potential PET-MAD relaxed and DFT didn't. The potential was trained on r²SCAN, and has no notion of charge.", "HSE06 samples the supercell's whole zone with one special k-point.", "An element's sites are numbered in the order in which the structure lists them.", "The search follows a limited number of forms and hops, and can miss a lower path.", "Fixed settings of the search for hops, unless a run says otherwise: BFGS relaxes the defect's forms to 0.015 eV/Å or for 150 steps, whichever comes first. Each hop is first relaxed halfway along, in up to 5 of the roomiest ways past the atoms in between. Only hops that may bear on a barrier, and a few more, get a band, by one of those ways. Another way gets one only if its middle lies below that band's top, so a lower way can be missed. A band starts with 5 to 9 images between its ends, and has springs of 1 eV/Å² and the improved tangent. FIRE moves it to 0.3 eV/Å or for 25 steps, and then, with its top image climbing and looser limits for the others, to 0.04 eV/Å or for 80 steps. A band that passes a resting place is split there. A top image that hasn't settled is then moved on its own, by BFGS. A hop is given up if its ends relax to other places, if over 0.12 eV/Å is left on its top image, or if an atom jumps over 2.2 Å between images. In a larger cell BFGS relaxes each form and saddle to 0.01 eV/Å or for 110 steps, with a saddle kept from moving along its unstable mode, or along its band if none is found. It counts as lost there if its fastest atom's distance to one of its 4 nearest neighbours changes by over 0.3 Å. Any band still running 120 minutes into the search is stopped, and so is any relaxation at 180 minutes.", "Fixed settings of the denser bands in PET-MAD: up to 12 hops that still have no saddle, and may decide the easiest path or the barrier that was asked for, get such bands from two starts, and keep the lower. Those have 7 to 35 images between their ends, whatever number the run has set, and springs of 5 eV/Å². FIRE moves them whole for up to 250 steps, and only then do their top images climb, by BFGS. They are given up 220 minutes into the search, and in this potential the search's other two limits on time are 180 minutes longer than usual.", "Fixed settings of DFT's correction of a hop: it takes up to 10 quasi-Newton steps, which start from the potential's force constants and move no atom over 0.2 Å. They end once the next is predicted to change the energy by under 0.02 eV, or 0.06 after the last that is allowed, and that change is added. A saddle whose first forces reach 0.15 eV/Å (rms) is also tested by a step off it, if any step is left. HSE06 takes its own such steps after the semilocal functional's, from that one's geometry and force constants wherever it has settled the cell.", "The values leave out spin–orbit coupling.", "The remaining notes are on the crystal's structure and ground state.", "The gap in r²SCAN is typically 20 to 30% too narrow, by our tests."], "values": {"barrier_eV": 0.2, "path_crosses_the_crystal": "along a", "hops_calculated_in_DFT": [{"between": "form A and form B", "atoms_move_by_Å": [1.37, 1.32], "saddle_above_the_lowest_form_eV": 0.2}], "energy_above_the_lowest_form_eV": {"form C": 0.0, "form A": 0.15, "form B": 0.19}, "neighbours_of_the_ion_that_moves_farthest": {"at_the_limiting_saddle": "5 O at 2.24 to 2.43 Å and 1 Sb at 3.03 Å", "nearest_other_atom_there": "Sr at 2.78 Å", "nearest_O_there_had_they_not_moved": "1.89 to 2.39 Å"}, "by_the_learned_potential_alone": {"barrier_without_size_correction_eV": 0.12, "energies_along_the_limiting_hop_without_size_correction_eV": [0.0, 0.05, 0.1, 0.12, 0.11, 0.09, 0.09], "limiting_hop_bows_by_Å": 0.0}}, "structure": {"cell": {"a": 7.483, "b": 10.4, "c": 7.713}, "sites": [["Sr", "4a", 0, 0, 0], ["Sr", "4c", 0.25, 0.25, 0.25], ["Sb", "4b", 0, 0, 0.5], ["Sb", "4d", 0.25, 0.25, 0.75], ["O", "4e", 0, 0.25, 0.8467], ["O", "8h", 0, 0.0913, 0.2819], ["O", "16j", 0.203, 0.1188, 0.5695]], "relaxed_in": "r²SCAN", "starting_structure": "a calculated one from the Materials Project"}, "ground_state": {"method": "r²SCAN", "program": "dft", "energy_above_hull_meV_per_atom": 0, "magnetic_order": "none"}, "notes_on_the_results": {"notes": ["The supercell has 88 atoms and repeats every 10.7 Å, with the crystal's lattice held. The interstitial is made by adding Sr²⁺, against a uniform background charge, so no polaron goes with it. The lattice is r²SCAN's, and HSE06's own could give another barrier. The potential has no notion of charge, so its own energies may be those of another charge.", "As the potential relaxes it in this supercell, without DFT, the interstitial can rest in several forms. Form A is a pair of Sr atoms 2.64 Å apart, in place of one on a site of Sr2. Form B, which is 0.08 eV higher, is at (0.00, 0.25, 0.06), with 3 O at 2.22 to 2.35 Å, 4 more O at 2.71 Å, 2 Sb at 3.21 Å and 4 Sr at 2.94 to 2.99 Å. Form C, which is 0.09 eV higher, is at (0.50, 0.25, 0.04), with 6 O at 2.28 to 2.33 Å, 1 more O at 2.93 Å, 4 Sb at 2.87 to 3.05 Å and 2 Sr at 2.97 Å.", "The potential's figures are counted from its own lowest form, which it puts 0.09 eV below the one that is lowest in HSE06.", "The search found no way from form C onto the endless path that is as low as the path itself, whose forms lie about 0.1 eV or more above that one. That difference is part of the barrier, which therefore suits interstitials that have had time to settle among their forms. One that is already on the path moves more easily.", "The barrier isn't corrected for the strain between the defect and its periodic copies, which is often worth 0.1 eV. The potential's correction, from a cell of 176 atoms (12.9 Å), wasn't applied, since the potential misses HSE06's energy for a form or saddle here by over 0.2 eV. The potential's own barrier is about the same in both cells, at 0.12 and 0.10 eV. By a sum over point charges, the charge's interaction with its copies makes the barrier too high by about 0.4 eV divided by the static permittivity, which wasn't calculated.", "For comparison, r²SCAN by the DFT code puts the limiting saddle −0.01 eV above the same form of the interstitial, in the same supercell, where HSE06 has 0.20.", "On the interstitial as r²SCAN had relaxed it, HSE06 found forces of 0.12 eV/Å (rms), and took 1 step, which moved atoms by up to 0.02 Å. On the saddle as r²SCAN had relaxed it, HSE06 found forces of 0.11 eV/Å (rms), and took 1 step, which moved atoms by up to 0.02 Å.", "Of 17 candidate hops, the potential has a finished band for 7. The search dropped 4 of the 17 beforehand, for lying over about 5 eV halfway or for sliding to another resting place. With no correction for the cell's size, it has the limiting hop's top at 0.12 eV. The lowest hops that this calculation left to the potential are one from form C to form A, in which 2 atoms move together, by 2.43 and 1.32 Å, with its top at 1.19 eV; one from form A to form A, in which 4 atoms move together, by 3.01, 3.01, 1.32 and 1.32 Å, at 1.88 eV; one from form C to form A, in which 2 atoms move, but not in step, by 5.04 and 1.32 Å, at 3.57 eV by a path that bows 2.2 Å. Those with no finished band include one from form C to form B, in which 2 atoms move, by 2.49 and 2.39 Å, whose roughly relaxed middle lies at 0.36 eV.", "In the supercell the potential has 0.12 eV for the saddle that limits its own easiest path, and on the same structures, with no atom moved, a second potential, PET-OMat, has 0.11 eV."]}, "run_times": {"this_property": ["HSE06 single point, 9 runs: from 16 s (22 atoms, 16 k-points) to 2.3 min (89 atoms, 1 k-point, charged cell) on 16 vCPUs, summing to 14 min.", "r²SCAN single point, 8 runs: from 10 s (22 atoms, 16 k-points) to 49 s (89 atoms, 1 k-point, charged cell) on 4 vCPUs (Intel Xeon), summing to 5.0 min.", "The learned potential PET-MAD, relaxations and nudged elastic bands for an interstitial's hops, then single points of the smaller cell in PET-OMat (89 atoms, at least 7 paths, minima and saddles relaxed again with 177 atoms): 46 min on 16 vCPUs (Intel Xeon).", "The learned potential PET-MAD, finite-difference Hessian to precondition DFT's steps, 4 runs (89 atoms): 2.5 to 2.6 min each on 4 vCPUs (AMD EPYC), summing to 10 min.", "Together these used 17 vCPU-hours."]}}